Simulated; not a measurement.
{"formula": "ZrVSi", "space_group": "P4/nmm", "property": "Raman spectrum", "method": {"name": "harmonic modes at Γ, from force constants by displacements in r²SCAN", "program": "The DFT code, with our own scripts for the modes and their symmetries", "known_error": "In our tests on 8 metals, half of 23 measured Raman lines were met within 2.1%, but three were 13 to 15% off."}, "notes": ["Only a few kinds of bond are examined in naming a mode's motion, so it may also stretch others.", "The lines' areas aren't calculated.", "Scattering by magnons is left out.", "The k-points can move a metal's low modes far: in our tests a denser mesh raised one by half in one metal, and made a large imaginary one real in another."], "caution": "Some of these results are doubtful; see the notes after them.", "values": {"lines_allowed_by_symmetry": 6, "strongest_line_cm-1": null, "strongest_line_percent_of_area": null, "strongest_line_efficiency_1e-9_per_cm_per_sr": null, "total_efficiency_1e-9_per_cm_per_sr": null, "lines": [{"frequency_cm-1": 152, "symmetry": "Eg", "kinetic_energy_and_motion": "Zr 81%, Si 15%"}, {"frequency_cm-1": 199, "symmetry": "A1g", "kinetic_energy_and_motion": "Zr 100%"}, {"frequency_cm-1": 287, "symmetry": "Eg", "kinetic_energy_and_motion": "V 78%"}, {"frequency_cm-1": 320, "symmetry": "B1g", "kinetic_energy_and_motion": "V 100%; stretches V–Si"}, {"frequency_cm-1": 321, "symmetry": "A1g", "kinetic_energy_and_motion": "Si 100%; stretches V–Si"}, {"frequency_cm-1": 369, "symmetry": "Eg", "kinetic_energy_and_motion": "Si 74%, V 18%; stretches V–Si"}], "optical_modes_by_where_symmetry_allows_them": {"Raman": "2A1g + B1g + 3Eg", "infrared": "2A2u + 2Eu"}}, "structure": {"origin_choice": 2, "cell": {"a": 3.678, "c": 7.233}, "sites": [["Zr", "2c", 0.25, 0.25, 0.3591], ["V", "2a", 0.75, 0.25, 0], ["Si", "2c", 0.25, 0.25, 0.756]], "relaxed_in": "r²SCAN", "starting_structure": "a measured one from the Crystallography Open Database"}, "ground_state": {"method": "r²SCAN", "program": "dft", "energy_above_hull_meV_per_atom": 0, "magnetic_order": "antiferromagnetic", "kind_of_order_is_decided_in_this_method": false}, "notes_on_the_results": {"notes": ["In r²SCAN the crystal has no gap, so any laser would be in resonance.", "A separate calculation of its harmonic spectrum, by frozen waves, found no imaginary mode at its own wavevectors.", "The remaining notes are on the crystal's structure and ground state.", "The magnetic order is undecided, since the lowest states are too close to rank with confidence. Only some starts reach its moments, and DFT often gives such a metal moments that the real one lacks, so this one's may not be real."]}, "run_times": {"this_property": ["r²SCAN finite-difference Γ-point phonons with their ground state (12 atoms, 484 k-points, spin-polarised): 11 min on 16 vCPUs (AMD EPYC)."]}}